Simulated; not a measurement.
{"material": "amorphous Zr₆₅Co₃₅", "nominal_atomic_percent": {"Co": 35.0, "Zr": 65.0}, "how_its_cells_were_made": "The learned potential PET-OMat-S 1.0 cooled 6 melts of about 99 atoms (starting temperature 1800 to 2100 K) at 14 to 16 K/ps, with its pressure corrected to DFT's, to 45% of their starting temperature, and then to 300 K in a few ps. VASP, in r²SCAN at one k-point, with collinear spin from a ferromagnetic start, then relaxed each glass's atoms and volume at 0 K. So fast a quench leaves more disorder than a real glass has, and the composition may really crystallise or unmix.", "cell": "Number 1 of 6. One cell's values scatter about the glass's.", "atoms_in_the_cell": {"Co": 34, "Zr": 63}, "structure": {"method": "A learned potential's quench, relaxed in r²SCAN by VASP.", "cubic_cell_side_angstrom": 12.145, "positions_angstrom": {"Co": [[7.65, 10.26, 9.58], [9.27, 0.23, 9.29], [9.78, 8.0, 3.55], [11.85, 6.32, 11.06], [1.59, 11.45, 6.79], [4.57, 2.2, 5.02], [7.53, 6.66, 4.91], [7.03, 4.82, 10.81], [0.8, 6.75, 5.69], [7.98, 3.19, 2.83], [0.91, 1.93, 8.75], [6.81, 1.0, 1.79], [1.56, 3.46, 2.71], [9.11, 8.72, 11.52], [10.07, 10.79, 10.94], [2.8, 8.64, 11.34], [6.98, 10.95, 5.03], [7.99, 11.33, 2.76], [5.27, 2.4, 10.05], [0.13, 11.3, 2.93], [10.9, 3.57, 2.59], [3.31, 9.0, 6.4], [0.02, 11.75, 12.04], [6.78, 8.87, 11.99], [2.92, 2.25, 1.18], [4.3, 7.89, 9.1], [0.33, 2.87, 4.65], [10.67, 11.31, 6.89], [10.16, 4.52, 7.68], [6.41, 4.64, 1.31], [8.22, 2.63, 6.85], [2.25, 11.08, 10.78], [4.37, 4.48, 6.79], [9.37, 7.22, 7.91]], "Zr": [[7.65, 6.52, 0.37], [2.17, 1.81, 6.54], [5.15, 2.81, 2.45], [6.49, 0.22, 9.55], [2.62, 1.25, 3.57], [4.8, 10.02, 10.76], [5.13, 11.71, 2.76], [8.09, 8.78, 6.29], [4.82, 6.95, 11.67], [4.6, 12.0, 5.88], [5.29, 5.22, 9.02], [8.83, 5.55, 3.04], [0.11, 9.31, 6.33], [6.48, 4.2, 4.89], [2.99, 4.34, 4.77], [1.62, 1.6, 11.21], [2.19, 9.31, 8.8], [8.35, 2.93, 9.39], [0.32, 4.36, 6.66], [0.0, 8.67, 3.27], [3.36, 0.2, 8.96], [0.17, 1.43, 1.76], [3.29, 5.16, 1.9], [10.75, 1.77, 7.61], [8.22, 11.93, 7.05], [1.75, 7.52, 1.07], [9.74, 3.38, 5.02], [0.62, 4.43, 0.49], [2.03, 10.94, 1.12], [2.12, 6.2, 10.46], [5.41, 6.88, 6.42], [0.22, 5.54, 3.49], [7.71, 8.92, 2.5], [9.74, 10.55, 4.42], [9.66, 4.06, 0.39], [7.91, 5.27, 7.34], [10.61, 7.09, 1.03], [0.03, 9.06, 11.19], [4.34, 3.85, 11.67], [2.64, 6.56, 7.43], [2.79, 7.5, 4.27], [9.94, 9.56, 8.7], [10.39, 10.4, 1.32], [4.56, 8.99, 1.64], [7.19, 2.43, 12.09], [11.72, 3.89, 9.74], [7.01, 7.84, 9.41], [10.39, 6.65, 5.64], [4.54, 0.67, 12.03], [5.4, 9.84, 7.73], [5.7, 6.51, 3.07], [0.13, 11.65, 9.19], [7.6, 11.3, 0.08], [11.9, 0.47, 4.99], [11.87, 6.93, 8.51], [2.27, 10.52, 4.35], [5.39, 9.19, 4.59], [9.44, 5.98, 10.13], [7.19, 1.28, 4.51], [5.65, 2.38, 7.43], [2.84, 3.51, 8.89], [9.44, 1.19, 2.27], [10.44, 1.27, 11.24]]}}, "density": {"method": "The volume that VASP's r²SCAN gave after the learned potential's quench.", "known_error": "Against 31 measured amorphous metals it was 3% high on average, and its root-mean-square error in a change was 9%.", "g_per_cm3": 7.18}}